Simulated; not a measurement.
{"formula": "Cs2Cr4O13", "space_group": "P2_1/c", "property": "orbital make-up of the electronic states", "method": {"name": "r²SCAN, with Löwdin's projections of the states", "program": "our DFT code", "known_error": "In our tests on 61 crystals, our DFT code and VASP agreed within 0.05 eV on a centre and 1 point on a share nine times in ten, but another choice of orbitals often changes a share by 10 to 60% of itself, and typically moves a centre by 0.1 eV, or by 0.3 for an early metal's d and 0.7 for a metal's p."}, "notes": ["Our DFT code projects the states on free atoms' orbitals, made orthogonal by Löwdin's method, and our own script averages over energy, so counts and shares are approximate.", "A shell's centre is the mean energy of the middle 80% of its filled states, over all its element's atoms, and its marks are the means around their 10% and 90% points. Its count includes its share of the bonds, so a formally empty shell has one too.", "What a shell has below the lowest energy that is counted, as in the 2s bands of N, O and F, is left out, so its count can be short.", "Energies are from the valence-band top, and states are counted down to −12 eV, or −17 for Cs 5p. A shell may have gaps between its marks, so its centre is a mean and needn't be a level. Weight in a distant band can pull a mark far out, and the centre too.", "The shares of the highest filled and the lowest empty state are means over any states that are degenerate with them. Those within 0.3 eV can differ, since a flatter band nearby can outweigh that state.", "The rest of the states lies in shells that aren't named, such as most elements' outer s, or in no orbital, as between the atoms. Most metals' empty p shells aren't projected on, so their neighbours' counts and shares take in part of that weight.", "The empty d shell of Cs isn't projected on, so the other atoms' shares take in part of that weight.", "These states are calculated without spin–orbit coupling, which would split Cs 5p.", "The remaining notes are on the crystal's structure and ground state.", "The gap in r²SCAN is typically 20 to 30% too narrow, by our tests."], "values": {"filled_shells": {"Cs 5p": {"electrons_per_atom": 6.0, "centre_eV": -5.44, "lower_mark_eV": -5.7, "upper_mark_eV": -4.1}, "Cr 3d": {"electrons_per_atom": 3.9, "centre_eV": -3.8, "lower_mark_eV": -5.2, "upper_mark_eV": -2.6}, "O 2p": {"electrons_per_atom": 4.6, "centre_eV": -2.36, "lower_mark_eV": -4.7, "upper_mark_eV": -0.6}}, "shares_within_0.3_eV_of_the_valence_band_top_percent": {"O 2p": 99, "the rest": 1}, "shares_within_0.3_eV_of_the_conduction_band_bottom_percent": {"Cr 3d": 57, "O 2p": 39, "the rest": 5}, "shares_of_the_highest_filled_state_percent": {"O 2p": 99, "the rest": 1}, "shares_of_the_lowest_empty_state_percent": {"Cr 3d": 57, "O 2p": 38, "the rest": 5}}, "structure": {"cell": {"a": 8.034, "b": 20.709, "c": 9.932, "beta": 123.82}, "sites": [["Cs", "4e", 0.0961, 0.2378, 0.502], ["Cs", "4e", 0.4106, 0.5994, 0.586], ["Cr", "4e", 0.055, 0.0765, 0.803], ["Cr", "4e", 0.2212, 0.053, 0.3584], ["Cr", "4e", 0.3861, 0.7241, 0.9501], ["Cr", "4e", 0.4382, 0.6048, 0.1863], ["O", "4e", 0.0464, 0.6152, 0.6211], ["O", "4e", 0.0556, 0.0975, 0.2207], ["O", "4e", 0.1288, 0.1253, 0.7218], ["O", "4e", 0.1329, 0.522, 0.8523], ["O", "4e", 0.2051, 0.7257, 0.3887], ["O", "4e", 0.2402, 0.0343, 0.9385], ["O", "4e", 0.2785, 0.5714, 0.2076], ["O", "4e", 0.3033, 0.0859, 0.5275], ["O", "4e", 0.3228, 0.6519, 0.0164], ["O", "4e", 0.4083, 0.2471, 0.9001], ["O", "4e", 0.4113, 0.7065, 0.8059], ["O", "4e", 0.42, 0.1484, 0.1616], ["O", "4e", 0.4207, 0.0456, 0.3329]], "relaxed_in": "r²SCAN", "starting_structure": "a measured one from the Crystallography Open Database"}, "ground_state": {"method": "r²SCAN", "program": "our DFT code", "energy_above_hull_meV_per_atom": 18, "magnetic_order": "none"}, "notes_on_the_results": {"notes": ["The highest energy at which Cs 5p holds most of the states is −5.30 eV, and the next band begins 0.10 eV above that."]}, "run_times": {"this_property": ["Our DFT code, r²SCAN single point with density of states (76 atoms, 36 k-points, 168-point k-mesh for the density of states): 14 min on 16 vCPUs (Intel Xeon)."]}}